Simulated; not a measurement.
{"formula": "BaCr(BO3)2", "space_group": "P-1", "property": "relaxed structure and formation energy", "method": {"name": "r²SCAN+U (U = 1 eV on Cr)", "program": "dft", "known_error": "On oxides and halides with a U in our tests, it missed measured formation enthalpies by 0.03 eV per atom and volumes by 1% on average. Its competing phases and elements may have used any of our builds. Put on one zero, their energies agreed within 0.13 meV per atom in nine of ten, but about one magnetic run in fifty ended in another state."}, "notes": ["A learned potential took the relaxation's first steps, and DFT finished it. No distortion of lower symmetry was looked for, except any that an order of spins or orbitals brings, so the crystal may be unstable against one.", "The hull is built from a list of measured and predicted phases of these elements, in the same method. Most of those were relaxed by a learned potential and then loosely by DFT, which in a few left the potential's cell as it was.", "The energies of the metals with a U, and of O₂, F₂ and Cl₂, each have a shift that is fitted to measured formation enthalpies.", "A label such as O1 counts that element's sites, in the structure's order.", "The formation energy is relative to bcc Ba, Cr's fitted energy, α-rhombohedral B and O₂'s fitted energy.", "Our list of phases has no other structure of this formula, so none was compared.", "r²SCAN+U can choose the wrong magnetic order, or give one to a crystal that really has none.", "With a U, an order of the d orbitals can distort a crystal far more than it really does."], "caution": "Some of these results are doubtful; see the notes after them.", "values": {"formation_energy_eV_per_atom": -2.666, "energy_above_hull_meV_per_atom": 86, "band_gap_eV": 0.14, "gap_is_direct": false, "least_direct_gap_eV": 0.51, "density_g_per_cm3": 4.32, "volume_Å3_per_atom": 11.8, "magnetic_order": "ferromagnetic", "kind_of_order_is_decided_in_this_method": false, "net_moment_μB_per_formula_unit": 2.0, "dimensions_of_bonding": 3, "is_polar": false, "nearest_neighbours_Å": {"B–O": 1.36, "Cr–O": 1.87, "Ba–O": 2.74}, "neighbours": {"Ba": "12 O (6 at 2.74 to 2.76 and 6 at 3.14 to 3.28 Å)", "Cr": "6 O (2 at 1.87, 2 at 1.93 and 2 at 1.94 Å) [CrO₆ octahedron]", "B": "3 O (2 at 1.36 and 1 at 1.38 Å)", "O1": "1 B at 1.36 Å, 1 Cr at 1.93 Å (B–O–Cr 136°) and 2 Ba at 2.75 and 3.22 Å", "O2": "1 B at 1.38 Å, 1 Cr at 1.87 Å (B–O–Cr 137°) and 1 Ba at 2.76 Å", "O3": "1 B at 1.36 Å, 1 Cr at 1.94 Å (B–O–Cr 132°) and 2 Ba at 2.74 and 3.14 Å"}, "shortest_distances_of_other_pairs_Å": {"Ba–B": 3.29, "Ba–Cr": 3.94}, "lowest_mixture_of_other_formulas": [{"formula": "BaB4O7", "space_group": "Pnma", "share_of_atoms": 0.4, "formation_energy_eV_per_atom": -2.893, "structure_is_from": "the Materials Project"}, {"formula": "BaB2O4", "space_group": "P2_1/c", "share_of_atoms": 0.233, "formation_energy_eV_per_atom": -2.987, "structure_is_from": "our own calculations"}, {"formula": "BaCrO4", "space_group": "Pnma", "share_of_atoms": 0.2, "formation_energy_eV_per_atom": -2.51, "structure_is_from": "the Materials Project"}, {"formula": "Cr2O3", "space_group": "R-3c", "share_of_atoms": 0.167, "formation_energy_eV_per_atom": -2.375, "structure_is_from": "the Materials Project"}], "energy_above_that_mixture_meV_per_atom": 86}, "structure": {"cell": {"a": 4.914, "b": 4.944, "c": 6.217, "alpha": 66.61, "beta": 89.29, "gamma": 60.91}, "sites": [["Ba", "1a", 0, 0, 0], ["Cr", "1f", 0.5, 0, 0.5], ["B", "2i", 0.2275, 0.5378, 0.6877], ["O", "2i", 0.0808, 0.3683, 0.2993], ["O", "2i", 0.3347, 0.7461, 0.6969], ["O", "2i", 0.4476, 0.2169, 0.7109]], "relaxed_in": "r²SCAN+U (U = 1 eV on Cr)", "before_relaxation": {"source": "a calculated one from the Alexandria database", "space_group": "R-3", "cell": {"a": 5.047, "c": 16.98}, "sites": [["Ba", "3a", 0, 0, 0], ["Cr", "3b", 0, 0, 0.5], ["B", "6c", 0, 0, 0.2308], ["O", "18f", 0.0243, 0.4623, 0.9024]]}}, "notes_on_the_results": {"notes": ["The crystal's relaxation began in space group R-3 with 10 atoms in the primitive cell, and didn't keep that symmetry.", "Through its 12 O, Ba shares edges with 6 Ba, 6 Cr and 6 B. Through its 6 O, Cr shares edges with 6 Ba, and corners with 6 B. Through its 3 O, B shares edges with 3 Ba, and corners with 3 Cr.", "The BaB₂O₄ in the mixture lies 8 meV per atom below a measured form, which is in space group R3c (COD 2015570).", "The magnetic order is undecided, since the lowest states are too close to rank with confidence.", "The gap depends on the order: in r²SCAN+U and on the same k-points, another state, with opposed spins and no net moment, has a gap that is 0.11 eV wider.", "Occupations of the d shells' natural orbitals, out of 1 for each spin, with U = 1 eV on Cr: Cr, majority 0.97, 0.96, 0.45, 0.36, 0.35 and minority 0.31, 0.29, 0.18, 0.14, 0.12.", "The electrons with a U may settle in several states, and this is the lowest that a search found in this cell. The orbitals with a U have less symmetry than the starting structure, and the atoms were free to follow.", "The band gap is indirect, from a point near k = (−0.17, 0.37, 0.64) to Γ. Both edges of the gap belong to the majority spin. The least direct gap within one spin lies at the zone-boundary point k = (0, 0, 0.5). Here k is in the reciprocal axes of the conventional cell.", "In our tests on oxides of tetravalent or pentavalent Cr, so narrow a gap in r²SCAN with a U was typically a quarter of HSE06's. So it may be several times too narrow, though the only one that we could set against measurement was too wide."]}, "run_times": {"relaxation_and_ground_state": ["The learned potential PET-OMat, first guess at the structure, which DFT may not use (10 atoms): 10 s on 4 vCPUs (AMD EPYC).", "r²SCAN+U single point, 25 runs (10 atoms): from 7 s (100 k-points, light settings) to 29 s (120 k-points, spin-polarised, light settings) on 4 vCPUs, summing to 7.1 min.", "r²SCAN+U single point, 18 runs (spin-polarised): from 8 s (10 atoms, 180 k-points, light settings) to 53 s (40 atoms, 96 k-points) on 16 vCPUs, summing to 4.7 min.", "r²SCAN+U search for the lowest filling of the orbitals, 3 runs (10 atoms, spin-polarised, light settings): from 11 s to 81 s (both of those: 3×3×3 k-mesh) on 4 vCPUs (AMD EPYC), summing to 2.6 min.", "r²SCAN+U relaxation, 6 runs (spin-polarised): from 19 s (10 atoms, 384 k-points, 2 steps) to 1.8 min (40 atoms, 96 k-points, 8 steps) on 16 vCPUs (AMD EPYC), summing to 4.8 min.", "r²SCAN+U single point with band energies, 3 runs (10 atoms, 384 k-points, spin-polarised): from 14 s (bands at 15 k-points) to 25 s (bands at 602 k-points) on 16 vCPUs (AMD EPYC), summing to 55 s.", "Together these used 3.4 vCPU-hours."]}}